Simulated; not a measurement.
{"formula": "Co2IrNb4Se12", "space_group": "C2/m", "property": "electric field gradients and quadrupole couplings", "method": {"name": "r²SCAN+rVV10", "program": "dft", "known_error": "These runs use's own PAW data, which differ from the ground state's."}, "notes": ["The gradients are for atoms at rest. Vzz is the tensor's principal value of largest size. A coupling is the size of eQVzz/h, for the isotope's tabulated quadrupole moment Q (Stone, IAEA, INDC(NDS)-0833, 2021). A site's number counts its element's sites in the structure's order.", "Spin–orbit coupling is left out, which can move the gradients at and beside Ir. In our tests it moved some heavy elements' by next to nothing, and Bi's in Bi₂Se₃ by over half."], "caution": "Some of these results are doubtful; see the notes after them.", "structure": {"cell": {"a": 13.176, "b": 3.372, "c": 19.182, "beta": 109.7}, "sites": [["Co", "4i", 0.2279, 0, 0.282], ["Ir", "2a", 0, 0, 0], ["Nb", "4i", 0.2586, 0, 0.5954], ["Nb", "4i", 0.3819, 0, 0.855], ["Se", "4i", 0.0412, 0, 0.8858], ["Se", "4i", 0.1283, 0, 0.4513], ["Se", "4i", 0.1925, 0, 0.0707], ["Se", "4i", 0.19, 0, 0.766], ["Se", "4i", 0.3776, 0, 0.3911], ["Se", "4i", 0.4025, 0, 0.7225]], "relaxed_in": "r²SCAN+rVV10", "starting_structure": "a calculated one from the Open Quantum Materials Database"}, "values": {"sites": {"Co": {"Vzz_1e21_V_per_m2": -3.74, "asymmetry": 0.76, "isotope": "59Co", "quadrupole_coupling_size_MHz": 37.9, "highest_NQR_line_MHz": 7.63}, "Ir": {"Vzz_1e21_V_per_m2": 30.7, "asymmetry": 0.53, "Vzz_axis": "along b", "isotope": "191Ir", "quadrupole_coupling_size_MHz": 605, "highest_NQR_line_MHz": 316}, "Nb1": {"Vzz_1e21_V_per_m2": -4.98, "asymmetry": 0.81, "isotope": "93Nb", "quadrupole_coupling_size_MHz": 38.5, "highest_NQR_line_MHz": 6.06}, "Nb2": {"Vzz_1e21_V_per_m2": -8.93, "asymmetry": 0.45, "isotope": "93Nb", "quadrupole_coupling_size_MHz": 69.1, "highest_NQR_line_MHz": 11.3}, "Se1": {"Vzz_1e21_V_per_m2": -9.62, "asymmetry": 0.36}, "Se2": {"Vzz_1e21_V_per_m2": 7.01, "asymmetry": 0.57}, "Se3": {"Vzz_1e21_V_per_m2": -12.2, "asymmetry": 0.07}, "Se4": {"Vzz_1e21_V_per_m2": -17.0, "asymmetry": 0.26}, "Se5": {"Vzz_1e21_V_per_m2": 15.0, "asymmetry": 0.68}, "Se6": {"Vzz_1e21_V_per_m2": 9.27, "asymmetry": 0.66}}}, "ground_state": {"method": "r²SCAN+rVV10", "program": "dft", "energy_above_hull_meV_per_atom": 42, "magnetic_order": "none"}, "notes_on_the_results": {"notes": ["By Löwdin's projections in the DFT code, Ir's d orbitals hold 7.95 electrons, and dxy + dx²−y² − (dxz + dyz)/2 − dz² is −0.26, with z along the axis of Vzz. These counts move charge from anions to cations, so they compare only between sites with like neighbours, and to about 0.03 electron. A positive imbalance makes Vzz more positive, but uneven p orbitals, which aren't counted, often outweigh it.", "The gradient at Ir is less sure than the known error says.", "At Co, Nb1, Nb2, Se1, Se2, Se3, Se4, Se5 and Se6, a coarser mesh of k-points may change the gradient by up to a quarter, or by 0.04 × 10²¹ V/m² where it is small.", "Where the asymmetry is near 1, Vzz's sign and axis say little."]}, "run_times": {"this_property": ["r²SCAN+rVV10 single point with electric field gradients (19 atoms, 480 k-points): 1.8 min on 16 vCPUs (Intel Xeon).", "r²SCAN+rVV10 single point with electric field gradients on a coarser k-mesh as a check (19 atoms, 216 k-points): 2.8 min on 4 vCPUs (Intel Xeon).", "r²SCAN+rVV10 single point (19 atoms, 216 k-points): 26 s on 16 vCPUs (AMD EPYC).", "Together these used 47 vCPU-minutes."]}}